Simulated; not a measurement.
{"formula": "KZnInP2", "space_group": "C2/m", "property": "effective masses", "method": {"name": "r²SCAN+rVV10 without spin–orbit coupling or phonons, as the bare bands' conductivity masses, averaged over each edge's carriers at 300 K", "program": "The DFT code and BoltzTraP2 26.3.1", "known_error": "In our tests against HSE06 with spin–orbit coupling, r²SCAN's mean masses were 8% off for the electrons of 12 semiconductors and 13% off for the holes of nine, which were mostly too light."}, "notes": ["A carrier's mass is the harmonic mean over directions.", "The distance to the next band is the least at one k-point, among the states within 0.1 eV of the edge.", "Coordinates of k are in the reciprocal axes of the conventional cell.", "The remaining notes are on the crystal's structure and ground state.", "The gap in r²SCAN+rVV10 is typically 20 to 30% too narrow, by our tests."], "caution": "Some of these results are doubtful; see the notes after them.", "structure": {"cell": {"a": 13.291, "b": 4.136, "c": 9.29, "beta": 97.89}, "sites": [["K", "4i", 0.1669, 0, 0.1665], ["Zn", "4i", 0.1782, 0, 0.5728], ["In", "4i", 0.4564, 0, 0.3044], ["P", "4i", 0.1269, 0, 0.816], ["P", "4i", 0.3643, 0, 0.5608]], "relaxed_in": "r²SCAN+rVV10", "starting_structure": "a calculated one from the Alexandria database"}, "values": {"electron_mass_mₑ": 0.41, "electron_masses_by_direction_mₑ": {"along b": 0.17, "along a": 0.9, "normal to the ab plane": 2.0}, "electron_density_of_states_mass_mₑ": 0.82, "effective_density_of_conduction_states_at_300_K_per_cm3": 1.9e+19, "conduction_bottom_at": "zone-boundary point k = (1, 0, 0)", "distance_to_the_next_conduction_band_eV": 0.26, "hole_mass_mₑ": 0.64, "hole_masses_by_direction_mₑ": {"along b": 0.23, "along a": 2.5, "normal to the ab plane": 24}, "hole_density_of_states_mass_mₑ": 1.9, "effective_density_of_valence_states_at_300_K_per_cm3": 6.5e+19, "valence_top_at": "zone-boundary point k = (0, 0, 0.5)", "distance_to_the_next_valence_band_eV": 0.11}, "ground_state": {"method": "r²SCAN+rVV10", "program": "dft", "energy_above_hull_meV_per_atom": 61, "magnetic_order": "none"}, "notes_on_the_results": {"notes": ["HSE06 puts the conduction bottom at Γ, so the electrons' masses may differ from these."]}, "run_times": {"this_property": ["r²SCAN+rVV10 single point with band energies, 6 runs (10 atoms, 48 k-points): from 6 s (bands at 252 k-points) to 16 s (bands at 320 k-points) on 16 vCPUs, summing to 63 s.", "r²SCAN+rVV10 single point with band energies (10 atoms, 48 k-points, bands at 1 k-point): 10 s on 4 vCPUs (Intel Xeon).", "BoltzTraP2, band interpolation and Boltzmann transport (10 atoms, 5 bands, 639 irreducible k-points): 27 s on 4 vCPUs (Intel Xeon).", "Together these used 19 vCPU-minutes."]}}